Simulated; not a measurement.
{"fragment": "cyclo[CH(Si)CHCHCHCH]", "formula": "SiC5H5", "face": "CoSi₂(110)", "about": "Part of a network of reactions for the thermal atomic layer deposition of CoSi2 on itself. The slab was cut from the crystal at rev-vdW-DF2's lattice (a = 5.349 Å), and is 7.6 Å thick, with its lowest 60% of atoms held and Co and Si outermost. In rev-vdW-DF2 its surface energy is 16% above that of the lowest face that was tried, (111), at chemical potentials midway between those of the film's equilibria with its two neighbouring solids. In rev-vdW-DF2's tests of this slab with Cl, CO and an adatom, a finer k-mesh than the energies' moved an energy of adsorption by up to 0.03 eV (1.8%), a wider cell (where the site was the same) by 0.02 eV (1.3%), and more held layers by 0.03 eV (1.8%), where the percentages are of those energies' mean size.", "method": "Plane-wave PAW DFT. rev-vdW-DF2 made the structures and vibrations, from starts that learned potentials proposed, and r²SCAN+rVV10, optB88-vdW and RPBE are single points on those structures. optB88-vdW is close kin to rev-vdW-DF2, so their agreement shows little, and RPBE has no dispersion, so it binds large fragments too weakly. A star marks what is adsorbed. Each fragment is alone in its cell on a clean face, where a film that grows is crowded and rough. Energies are electronic, with no zero-point energy unless they say so. The slab is Co30Si60, with its lowest 54 atoms held, in a cell of 1.21 nm² by 25 Å, with a dipole correction. Its k-mesh is 2×2 shifted for structures and 3×3 shifted for energies, which are extrapolated from a Gaussian smearing of 0.2 eV. Each energy had a search for lower electronic states. rev-vdW-DF2's also tested for a magnet, and the other methods have spin only where it found one. Free molecules and solids were relaxed in rev-vdW-DF2 too, in cells and meshes of their own, and each method has one cutoff for them and the slab. Atoms count as bonded within 1.22 times the sum of their covalent radii plus 0.1 Å, and hollows of different stacking aren't told apart. Wavenumbers are with the slab held still, so by the reduced mass the stretch of a bond to one of its atoms is too low, by up to about half where that atom is much the lighter.", "search": "The learned potential PET-MAD relaxed 112 starts, which were made by docking it at random sites. It then tried 96 changes to the lowest. Another learned potential relaxed 144 more starts. DFT relaxed 5 of the proposed structures.", "known_errors": ["Against 9 binding energies of H, O and small molecules on Ru, Rh and Ir, derived from measurements, the mean absolute error was 0.33 eV (29% of the mean size) in rev-vdW-DF2, 0.49 (43%) in r²SCAN+rVV10, 0.33 (29%) in optB88-vdW and 0.29 (25%) in RPBE. In rev-vdW-DF2, all of them were too strong. RPBE's error is mostly that of NH₃ and two alkanes, which it binds too weakly or not at all. In rev-vdW-DF2, 7 differences between them of over 0.2 eV (0.61 on average) were 25% off, and 100% had the right sign. So rev-vdW-DF2 missed our pass mark (0.2 eV and 25%, with differences under 50% off and 85% right in sign). Trends between faces are barely tested. No measured case had a halogen, a precursor or a large ligand, or was on Mo or a compound.", "A random 75 early fragments were searched again, about three times as hard and from another seed. In rev-vdW-DF2 that found a state over 0.1 eV lower (3% of a mean formation energy) in 6 of them, by at most 0.8 eV. The larger ones among them had had about 50 to 65 starts on PET-MAD, where later ones have 112."], "first_starts_that_became_something_else_on_PET-MAD": {"[CH]1[CH][CH]2[Si][CH]2[CH]1*": 15, "(Cp)* + Si*": 7, "[CH]1[CH][CH]2[CH]3[CH]1[Si]23*": 3, "[CH]12[CH]3[CH]4[CH]5[CH]1[Si]2345*": 3, "others": 1}, "formation_energy_eV": {"reaction": "SiH4(g) + 5 CH4(g) → cyclo[CH(Si)CHCHCHCH]* + 9.5 H2(g)", "rev-vdW-DF2": 4.76, "r²SCAN+rVV10": 5.31, "optB88-vdW": 4.91, "RPBE": 6.16, "range": "1.40 eV, 26% of their mean size (0.55 eV without RPBE)", "signs": "agree"}, "in_rev-vdW-DF2": {"bonded": "Si to 2 Co and 4 Si", "bonds_to_the_slab_Å": {"Si1–Co(s)": [2.54, 2.54], "Si1–Si(s)": [2.59, 2.59, 2.61, 2.62]}, "own_bonds_Å": {"Si1–C2": 1.96, "C2–C4": 1.48, "C4–C6": 1.37, "C6–C8": 1.44, "C2–C10": 1.49, "C8–C10": 1.38}, "bader_charge_e": 0.17, "bader_charges_e": {"Si1": 0.71, "C2": -0.57, "C4": -0.06, "C6": -0.03, "C8": -0.04, "C10": -0.08}, "work_function_eV": {"clean": 5.09, "with_it": 4.54}, "d_band_centre_of_the_bonded_atoms_when_clean_eV": -1.17, "largest_move_of_a_slab_atom_Å": 0.36, "wavenumbers_cm-1": "43 54 78 102 161 187 223 245 425 559 665 726 752 806 808 880 889 906 947 972 1027 1071 1097 1211 1274 1373 1414 1511 3019 3112 3121 3133 3141", "poses_and_their_eV_above_it_on_the_structures_mesh": [["Si to 2 Co and 4 Si", 0.0], ["Si to 3 Co and 4 Si; C to 1 Si (×2)", 0.22]], "structure_Å": "Si1 0.00 0.00 1.09; C2 -0.35 -0.06 3.02; H3 0.56 -0.40 3.53; C4 -0.88 1.29 3.33; H5 -0.26 2.19 3.41; C6 -2.24 1.24 3.40; H7 -2.91 2.09 3.54; C8 -2.67 -0.13 3.22; H9 -3.70 -0.48 3.23; C10 -1.56 -0.92 3.03; H11 -1.54 -2.01 2.93; Co(s) -2.21 -0.77 0.11; Co(s) 2.19 0.77 0.06; Si(s) -1.81 1.50 0.03; Si(s) -0.50 -2.31 -0.02; Si(s) 0.50 2.33 0.01; Si(s) 1.81 -1.51 0.04"}, "run_times": ["a search for a fragment's poses with the learned potential PET-MAD (101 atoms): 658 s on 16 vCPUs (AMD EPYC).", "relaxations with a learned potential, and not DFT (101 atoms): 23 s on one shared H100.", "rev-vdW-DF2 relaxation of a slab, 6 runs (90 to 101 atoms): 25 to 1,182 s each on 16 vCPUs (AMD EPYC, Intel Xeon).", "rev-vdW-DF2 single point on a slab, with a search for lower electronic states, 3 runs (90 to 101 atoms): 59 to 470 s each on 16 vCPUs (AMD EPYC, Intel Xeon).", "r²SCAN+rVV10 single point on a slab, with a search for lower electronic states, 2 runs (90 to 101 atoms): 132 to 737 s each on 16 vCPUs (AMD EPYC, Intel Xeon).", "optB88-vdW single point on a slab, with a search for lower electronic states, 2 runs (90 to 101 atoms): 48 to 154 s each on 16 vCPUs (AMD EPYC, Intel Xeon).", "RPBE single point on a slab, with a search for lower electronic states, 2 runs (90 to 101 atoms): 38 to 91 s each on 16 vCPUs (AMD EPYC).", "rev-vdW-DF2 force constants of an adsorbate by finite differences in the DFT code, 2 runs (101 atoms): 773 to 808 s each on 16 vCPUs (AMD EPYC, Intel Xeon)."]}